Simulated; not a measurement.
{"formula": "Y6InAs2Se3", "space_group": "C2/m", "property": "Bader charges", "method": {"name": "r²SCAN+rVV10, with Bader's analysis of the density", "program": "our DFT code", "known_error": "In our tests on over 100 crystals, our DFT code's and VASP's mean charges of an element differed by 0.01 e in the median, and by about 0.3 e at most, in perchlorates, where our DFT code's match a calculation with all the electrons."}, "notes": ["Sites are numbered by element in the order of the structure's list, and are given only where an element's atoms differ by 0.05 e or more.", "A Bader charge is not an oxidation state: in a salt it's usually smaller, and in an alloy it also counts how the atoms share the space.", "Our own script averages the atoms' charges, and gives any maximum of the density on a bond between two like atoms of a non-metal or metalloid to those atoms.", "Electrons between the atoms, as in an electride, count as an atom's unless the density has a maximum there."], "structure": {"cell": {"a": 18.084, "b": 4.069, "c": 8.381, "beta": 103.37}, "sites": [["Y", "4i", 0.168, 0, 0.0927], ["Y", "4i", 0.1705, 0, 0.576], ["Y", "4i", 0.4976, 0, 0.7408], ["In", "2a", 0, 0, 0], ["As", "4i", 0.3323, 0, 0.6642], ["Se", "2c", 0, 0, 0.5], ["Se", "4i", 0.3322, 0, 0.1692]], "relaxed_in": "r²SCAN+rVV10", "starting_structure": "a calculated one from the Alexandria database"}, "values": {"mean_charges_e": {"Y": 1.73, "In": -1.88, "As": -1.95, "Se": -1.54}, "charges_of_unlike_sites_e": {"Y1": 1.74, "Y2": 1.79, "Y3": 1.67}, "mean_basin_volumes_Å3": {"Y": 16.2, "In": 38.0, "As": 33.4, "Se": 32.7}}, "ground_state": {"method": "r²SCAN+rVV10", "program": "our DFT code", "energy_above_hull_meV_per_atom": 45, "magnetic_order": "none"}, "run_times": {"this_property": ["Our DFT code, r²SCAN+rVV10 single point with Bader charges (12 atoms, 288 k-points): 22 s on 16 vCPUs (AMD EPYC)."]}}